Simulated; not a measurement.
{"formula": "Ce2VWN6", "space_group": "P2_1/c", "property": "Bader charges", "method": {"name": "r²SCAN, with Bader's analysis of the density", "program": "our DFT code", "known_error": "In our tests on over 100 crystals, our DFT code's and VASP's mean charges of an element differed by 0.01 e in the median, and by about 0.3 e at most, in perchlorates, where our DFT code's match a calculation with all the electrons."}, "notes": ["A Bader charge is not an oxidation state: in a salt it's usually smaller, and in an alloy it also counts how the atoms share the space.", "Our own script averages the atoms' charges, and gives any maximum of the density on a bond between two like atoms of a non-metal or metalloid to those atoms.", "Electrons between the atoms, as in an electride, count as an atom's unless the density has a maximum there.", "The values leave out spin–orbit coupling.", "The remaining notes are on the crystal's structure and ground state.", "r²SCAN leaves the 4f electron of trivalent Ce at the Fermi level, which can make an insulator a metal. A partly filled 4f shell has several states in r²SCAN, and a calculation can end in one that is up to 0.1 eV per atom above the lowest."], "values": {"mean_charges_e": {"Ce": 2.1, "V": 2.02, "W": 2.52, "N": -1.46}, "mean_basin_volumes_Å3": {"Ce": 15.6, "V": 6.8, "W": 9.4, "N": 11.5}}, "structure": {"cell": {"a": 5.451, "b": 5.52, "c": 9.468, "beta": 125.14}, "sites": [["Ce", "4e", 0.2526, 0.0445, 0.7494], ["V", "2a", 0, 0, 0], ["W", "2d", 0.5, 0, 0.5], ["N", "4e", 0.1727, 0.0166, 0.2473], ["N", "4e", 0.2375, 0.7029, 0.0385], ["N", "4e", 0.3354, 0.199, 0.0391]], "relaxed_in": "r²SCAN", "starting_structure": "a calculated one from the Alexandria database"}, "ground_state": {"method": "r²SCAN", "program": "our DFT code", "energy_above_hull_meV_per_atom": 26, "magnetic_order": "none"}, "run_times": {"this_property": ["Our DFT code, r²SCAN single point with Bader charges (20 atoms, 392 k-points): 61 s on 16 vCPUs (Intel Xeon)."]}}